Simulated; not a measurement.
{"formula": "K2NaPuBr6", "space_group": "P2_1/c", "property": "Bader charges", "method": {"name": "r²SCAN+U (U = 1 eV on Pu), with Bader's analysis of the density", "program": "our DFT code", "known_error": "In our tests on over 100 crystals, our DFT code's and VASP's mean charges of an element differed by 0.01 e in the median, and by about 0.3 e at most, in perchlorates, where our DFT code's match a calculation with all the electrons."}, "notes": ["A Bader charge is not an oxidation state: in a salt it's usually smaller, and in an alloy it also counts how the atoms share the space.", "Our own script averages the atoms' charges, and gives any maximum of the density on a bond between two like atoms of a non-metal or metalloid to those atoms.", "The values leave out spin–orbit coupling.", "The remaining notes are on the crystal's structure and ground state.", "With spin–orbit coupling a gap in r²SCAN+U is usually too narrow, so it needn't be nearer the real one than the gap without.", "r²SCAN+U can choose the wrong magnetic order, or give one to a crystal that really has none."], "caution": "The crystal's structure or ground state is in some doubt; see the notes after the results.", "values": {"mean_charges_e": {"K": 0.87, "Na": 0.88, "Pu": 1.95, "Br": -0.76}, "mean_basin_volumes_Å3": {"K": 22.9, "Na": 9.8, "Pu": 21.4, "Br": 43.8}}, "structure": {"cell": {"a": 7.604, "b": 8.139, "c": 13.262, "beta": 123.75}, "sites": [["K", "4e", 0.2156, 0.0832, 0.7464], ["Na", "2a", 0, 0, 0], ["Pu", "2d", 0.5, 0, 0.5], ["Br", "4e", 0.1344, 0.1915, 0.4428], ["Br", "4e", 0.2593, 0.7006, 0.4413], ["Br", "4e", 0.368, 0.0351, 0.2518]], "relaxed_in": "r²SCAN+U (U = 1 eV on Pu)", "starting_structure": "a calculated one from the Alexandria database"}, "ground_state": {"method": "r²SCAN+U", "program": "our DFT code", "energy_above_hull_meV_per_atom": 15, "magnetic_order": "ferromagnetic", "kind_of_order_is_decided_in_this_method": false}, "notes_on_the_results": {"notes": ["The remaining notes are on the crystal's structure and ground state.", "The ground state's moments on plutonium are the spins alone, without the orbital moments that spin–orbit coupling brings. The real moments on plutonium, and their order, may be quite different, or they may vanish.", "The magnetic order is undecided, since the lowest states are too close to rank with confidence. The spins lie 7.6 Å or more apart and hardly couple, so they would be paramagnetic at all but the lowest temperatures."]}, "run_times": {"this_property": ["Our DFT code, r²SCAN+U single point with Bader charges (20 atoms, 72 k-points, spin-polarised): 2.4 min on 16 vCPUs (Intel Xeon)."]}}